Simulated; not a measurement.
{"formula": "Cu2B2SeS3", "space_group": "C2", "property": "self-trapping of a carrier as a small polaron", "of": {"carrier": "hole"}, "method": {"name": "r²SCAN supercell at one k-point, searched from several distortions in PBEsol, with the carrier's self-interaction avoided by taking its energy from an orbital of the distorted, neutral cell and its forces from a run with a twentieth of it", "program": "VASP 6.6.1, with our DFT code for the permittivities", "known_error": "In 34 cases in oxides and halides, of which only three were free holes, it agreed with measurement on whether a carrier traps itself."}, "notes": ["A starting distortion around a single atom was calculated for Cu, S and Se, and for no other element.", "Only a few of the crystal's bonds and sites were distorted, so a trap elsewhere isn't ruled out.", "The remaining notes are on the crystal's structure and ground state.", "r²SCAN puts Cu's and Ag's filled d levels too high, so such a compound's gap is typically 0.6 to 1.1 eV too narrow, and can close."], "structure": {"cell": {"a": 10.436, "b": 5.014, "c": 5.116, "beta": 118.37}, "sites": [["Cu", "4c", 0.1335, 0, 0.8728], ["B", "4c", 0.1283, 0.5226, 0.3879], ["Se", "2a", 0, 0.3104, 0], ["S", "2b", 0, 0.7168, 0.5], ["S", "4c", 0.2499, 0.7674, 0.3059]], "relaxed_in": "r²SCAN", "starting_structure": "a calculated one from the Open Quantum Materials Database"}, "values": {"trapping_energy_eV": 0.0}, "ground_state": {"method": "r²SCAN", "program": "our DFT code", "energy_above_hull_meV_per_atom": 21, "magnetic_order": "none"}, "notes_on_the_results": {"notes": ["The supercell has 64 atoms, and its images lie 10.2 Å apart. In that cell, at one mean-value k-point, away from Γ, VASP relaxed seven starting distortions with PBEsol, in which none bound the hole, and then the likeliest of them with r²SCAN. In r²SCAN, at that k-point, the undistorted cell's highest filled orbital is 61% on Cu, 26% on S and 11% on Se, counting only what lies within spheres about the atoms.", "No self-trapped hole was found. From the likeliest starting structure it spread too far to count as localised in both functionals, even when the forces that it exerts on the atoms were artificially increased. So the trapping energy is given as 0. A large polaron, wider than the cell, isn't ruled out."]}, "run_times": {"this_property": ["Our DFT code, r²SCAN single point (8 atoms, 75 k-points): 9 s on 4 vCPUs (AMD EPYC).", "Our DFT code, r²SCAN DFPT Γ-point phonons, permittivity and Born charges with their ground state (8 atoms, 128 k-points, further k-points of its own for the field's response): 28 s on 16 vCPUs (AMD EPYC)."]}}